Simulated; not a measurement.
{"formula": "HfSe3", "space_group": "P2_1/m", "property": "shifts of the vibrations at Γ with pressure", "method": {"name": "harmonic modes at Γ, from force constants by displacements in r²SCAN+rVV10, in cells with 2% less and more volume, with the shape and atoms relaxed", "program": "The DFT code, with our own scripts for the modes and their slopes", "known_error": "In our tests on 14 insulators without moments, half of 62 measured slopes, all under 10 cm⁻¹ per GPa, were met within 0.4, and nine in ten within 1.1."}, "notes": ["A Grüneisen parameter is −d ln ν/d ln V, and a slope is that times the frequency over the bulk modulus, both at zero pressure and 0 K.", "Under 50 cm⁻¹ neither a Grüneisen parameter nor a slope counts as a value, since a small error in the forces can change them much.", "In our tests, two codes' Grüneisen parameters differed by up to 0.15 for lines above 170 cm⁻¹, and mostly by up to 0.4 for those from 90 to 150, and none under 90 was compared. For a line near 90 cm⁻¹ that pressure softens fast, they were −5.9 and −4.4.", "Polar modes are taken at their transverse frequencies.", "The cell's angles change too, so the axes' changes needn't add up to the volume's.", "The values leave out spin–orbit coupling.", "The remaining notes are on the crystal's structure and ground state.", "With spin–orbit coupling a gap in r²SCAN+rVV10 is usually too narrow, so it needn't be nearer the real one than the gap without."], "caution": "The crystal's structure or ground state is in some doubt; see the notes after the results.", "structure": {"cell": {"a": 5.404, "b": 3.726, "c": 9.464, "beta": 97.66}, "sites": [["Hf", "2e", 0.214, 0.25, 0.3435], ["Se", "2e", 0.047, 0.25, 0.8259], ["Se", "2e", 0.6117, 0.25, 0.8307], ["Se", "2e", 0.7372, 0.25, 0.4469]], "relaxed_in": "r²SCAN+rVV10", "starting_structure": "a calculated one from the Materials Project"}, "values": {"highest_mode_slope_cm-1_per_GPa": -2.8, "highest_mode_gruneisen_parameter": -0.34, "least_gruneisen_parameter_of_modes_from_50_cm-1": -0.36, "modes": [{"frequency_cm-1": 49, "symmetry": "Ag", "allowed_in": "Raman", "gruneisen_parameter": null, "slope_cm-1_per_GPa": null, "kinetic_energy_and_motion": "Se 86%; shifts Se₂ groups"}, {"frequency_cm-1": 55, "symmetry": "Au", "allowed_in": "infrared", "gruneisen_parameter": 2.2, "slope_cm-1_per_GPa": 3.4, "kinetic_energy_and_motion": "Se 100%; turns Se₂ groups"}, {"frequency_cm-1": 57, "symmetry": "Bu", "allowed_in": "infrared", "gruneisen_parameter": 1.7, "slope_cm-1_per_GPa": 2.7, "kinetic_energy_and_motion": "Se 92%; turns Se₂ groups"}, {"frequency_cm-1": 61, "symmetry": "Bg", "allowed_in": "Raman", "gruneisen_parameter": 1.9, "slope_cm-1_per_GPa": 3.3, "kinetic_energy_and_motion": "Se 99%; turns Se₂ groups"}, {"frequency_cm-1": 65, "symmetry": "Bg", "allowed_in": "Raman", "gruneisen_parameter": 1.2, "slope_cm-1_per_GPa": 2.2, "kinetic_energy_and_motion": "Se 54%, Hf 46%"}, {"frequency_cm-1": 65, "symmetry": "Ag", "allowed_in": "Raman", "gruneisen_parameter": 1.9, "slope_cm-1_per_GPa": 3.5, "kinetic_energy_and_motion": "Se 52%, Hf 48%"}, {"frequency_cm-1": 100, "symmetry": "Ag", "allowed_in": "Raman", "gruneisen_parameter": 1.7, "slope_cm-1_per_GPa": 4.8, "kinetic_energy_and_motion": "Se 57%, Hf 43%"}, {"frequency_cm-1": 133, "symmetry": "Au", "allowed_in": "infrared", "gruneisen_parameter": 0.5, "slope_cm-1_per_GPa": 1.8, "kinetic_energy_and_motion": "Se 97%"}, {"frequency_cm-1": 133, "symmetry": "Bu", "allowed_in": "infrared", "gruneisen_parameter": 1.3, "slope_cm-1_per_GPa": 5.0, "kinetic_energy_and_motion": "Se 99%; stretches Hf–Se"}, {"frequency_cm-1": 140, "symmetry": "Bg", "allowed_in": "Raman", "gruneisen_parameter": 0.3, "slope_cm-1_per_GPa": 1.2, "kinetic_energy_and_motion": "Se 99%"}, {"frequency_cm-1": 150, "symmetry": "Bg", "allowed_in": "Raman", "gruneisen_parameter": 0.8, "slope_cm-1_per_GPa": 3.5, "kinetic_energy_and_motion": "Hf 52%, Se 48%; stretches Hf–Se"}, {"frequency_cm-1": 155, "symmetry": "Au", "allowed_in": "infrared", "gruneisen_parameter": 0.6, "slope_cm-1_per_GPa": 2.6, "kinetic_energy_and_motion": "Hf 54%, Se 46%; stretches Hf–Se"}, {"frequency_cm-1": 166, "symmetry": "Ag", "allowed_in": "Raman", "gruneisen_parameter": 0.4, "slope_cm-1_per_GPa": 1.7, "kinetic_energy_and_motion": "Se 68%, Hf 32%"}, {"frequency_cm-1": 168, "symmetry": "Bu", "allowed_in": "infrared", "gruneisen_parameter": 0.2, "slope_cm-1_per_GPa": 1.0, "kinetic_energy_and_motion": "Se 77%, Hf 23%; shifts Se₂ groups"}, {"frequency_cm-1": 168, "symmetry": "Ag", "allowed_in": "Raman", "gruneisen_parameter": 0.4, "slope_cm-1_per_GPa": 1.9, "kinetic_energy_and_motion": "Se 70%, Hf 30%"}, {"frequency_cm-1": 180, "symmetry": "Bu", "allowed_in": "infrared", "gruneisen_parameter": 0.94, "slope_cm-1_per_GPa": 4.8, "kinetic_energy_and_motion": "Se 53%, Hf 47%; stretches Hf–Se"}, {"frequency_cm-1": 197, "symmetry": "Ag", "allowed_in": "Raman", "gruneisen_parameter": 1.19, "slope_cm-1_per_GPa": 6.6, "kinetic_energy_and_motion": "Se 93%; stretches Hf–Se"}, {"frequency_cm-1": 205, "symmetry": "Ag", "allowed_in": "Raman", "gruneisen_parameter": 0.41, "slope_cm-1_per_GPa": 2.4, "kinetic_energy_and_motion": "Se 79%, Hf 21%; stretches Hf–Se"}, {"frequency_cm-1": 222, "symmetry": "Bu", "allowed_in": "infrared", "gruneisen_parameter": 0.3, "slope_cm-1_per_GPa": 1.9, "kinetic_energy_and_motion": "Se 69%, Hf 31%; stretches Hf–Se"}, {"frequency_cm-1": 290, "symmetry": "Bu", "allowed_in": "infrared", "gruneisen_parameter": -0.36, "slope_cm-1_per_GPa": -2.9, "kinetic_energy_and_motion": "Se 96%; stretches Se–Se"}, {"frequency_cm-1": 292, "symmetry": "Ag", "allowed_in": "Raman", "gruneisen_parameter": -0.34, "slope_cm-1_per_GPa": -2.8, "kinetic_energy_and_motion": "Se 96%; stretches Se–Se"}], "bulk_modulus_GPa": 36, "percent_change_of_axes_for_1_percent_of_volume": {"a": 0.26, "b": 0.15, "c": 0.6}}, "ground_state": {"method": "r²SCAN+rVV10", "program": "dft", "energy_above_hull_meV_per_atom": 0, "magnetic_order": "none"}, "notes_on_the_results": {"notes": ["A separate calculation of its harmonic spectrum, by frozen waves, found no imaginary mode at its own wavevectors.", "The remaining notes are on the crystal's structure and ground state.", "At its size, the gap in r²SCAN+rVV10 is typically 20 to 40% too narrow, by our tests, and can be under half the real one."]}, "run_times": {"this_property": ["r²SCAN+rVV10 relaxation in a fixed cell, 9 runs (8 atoms, 210 k-points): from 10 s (1 step) to 24 s (5 steps) on 16 vCPUs (AMD EPYC), summing to 2.6 min.", "r²SCAN+rVV10 finite-difference Γ-point phonons with their ground state, 4 runs (8 atoms): from 81 s (126 k-points) to 4.7 min (448 k-points) on 16 vCPUs (AMD EPYC), summing to 13 min.", "Together these used 4.2 vCPU-hours."]}}